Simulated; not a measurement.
{"property": "adsorption energy", "adsorbate": "APTES", "adsorbate_name": "(3-aminopropyl)triethoxysilane", "adsorbate_formula": "C9H23NO3Si", "surface": "bare β-Mo₂N(001)", "definition": "The energy of the slab with one adsorbate, less those of the relaxed clean slab and the free adsorbate, so that a negative one means binding. It has no zero-point, thermal or spin–orbit term.", "method": "Plane-wave PAW DFT, with a dipole correction and Gaussian smearing of 0.2 eV, extrapolated to none. r²SCAN+rVV10 relaxed the slabs at a cutoff of 570 eV with a shifted 2×2 mesh, and their energies are single points with a Γ-centred 3×3 mesh. rev-vdW-DF2 and vdW-DF2 each relaxed the lowest structure and its references again, with no search of its own (so a looser form may be lower in it) and with the slab scaled to its own lattice, at 510 eV (570 for vdW-DF2). The free adsorbate is in a box, at Γ with 0.01 eV of smearing, relaxed from a conformer that the learned potential OrbMol chose. The DFT code's cutoffs are the middle of a smooth edge, and its single points have its search for lower electronic states. The slab's runs have no spin, though r²SCAN+rVV10 would lower the clean one's free energy at this smearing by 0.04 eV by making it magnetic, which is probably an artefact.", "slab": "The slab was cut from the bulk crystal, with 4 atomic layers. The lowest 2 are held at the bulk's places. The best arrangements from annealing with the learned potential PET-MAD-S were at most 0.01 eV lower in DFT. Its cell has 64 Mo and 32 N, and one adsorbate on one side, which is 0.69 per nm².", "search": "The learned potential PET-MAD with D3 and another learned potential proposed poses from 240 starts and 48 further moves. DFT took a few steps in 10 trials, and went on to relax 3. The search was for the whole molecule, and didn't look for its reactions, whose products may lie much lower. Starts were put in contact, so a barrier may lie between the gas and a structure here.", "known_errors": "Against 5 measured energies of small molecules on RuO₂, IrO₂ and TiN, r²SCAN+rVV10 failed our check. It missed them by 0.47 eV on average (41% of their mean), mostly binding too strongly. The other methods' errors in the energies were 31% in rev-vdW-DF2, 17% in vdW-DF2 and 36% in RPBE. None of those adsorbates had Si. Against the RPA on its own structures, on Cu, Ru, Mo and TiN, r²SCAN+rVV10 bound molecules more strongly by 0.42 eV on average (44%, in 38 cases), and atoms and radicals by 0.45 eV (12%, in 17). rev-vdW-DF2 did so by 21% and 13%. In 70 random cases, two searches that were at least as thorough as this one differed by over 0.05 eV in five (by up to 1.2 eV, or about 50%), and in a sixth only one of them found a minimum with the molecule whole. So a lower structure is missed in a few per cent or more. In 25 cases, 1.3 to 2 times the area moved the energy by 0.02 eV on average (1%), and 0.19 at most. On ten metallic faces two more held layers moved CO's and O's energies by 0.06 eV on average (2%), and by 0.13 at most.", "notes": ["The energies here count from a higher, metastable form."], "adsorption_energy_eV": {"r²SCAN+rVV10": -3.07, "rev-vdW-DF2": -2.67, "vdW-DF2": -2.13}, "agreement": "The 3 functionals agree on the sign. They span 0.94 eV, or 31% of r²SCAN+rVV10's value.", "log10_of_the_desorption_rate_per_s": {"about": "Only an estimate, which takes the binding energy for the barrier. Its prefactor of 1e16 per second is assumed, and could be off by two or three powers of ten. Each 0.1 eV of error in the energy is about another, and r²SCAN+rVV10 mostly binds too strongly, so the true rate is probably higher, and may lie outside the range. A reaction may come first.", "150 °C": {"r²SCAN+rVV10": -21, "range_over_the_functionals": [-21, -9]}, "300 °C": {"r²SCAN+rVV10": -11, "range_over_the_functionals": [-11, -3]}}, "in_r²SCAN+rVV10": {"geometry": {"about": "A bond here is a distance within 0.4 Å of the sum of two covalent radii, or 0.3 Å with H.", "binding": "Its N is bonded to 1 Mo of the surface; 2 of its O are each bonded to 1 Mo of the surface.", "bonds_to_the_surface": {"adsorbate N (which had bonds to 1 C and 2 H) to surface Mo (which had 3 N among its neighbours)": {"ang": [2.27], "bond_index_ICOBI": [0.38]}, "adsorbate O (which had bonds to 1 C and 1 Si) to surface Mo (which had 3 N among its neighbours)": {"ang": [2.35], "bond_index_ICOBI": [0.21]}, "adsorbate O (which had bonds to 1 C and 1 Si) to surface Mo (which had 2 N among its neighbours)": {"ang": [2.46], "bond_index_ICOBI": [0.16]}}, "height_of_its_lowest_N_over_the_outermost_Mo_and_N_ang": 2.16, "its_most_changed_bonds_free_and_adsorbed_ang": {"C–O": [[1.427, 1.477], [1.428, 1.473], [1.424, 1.438]], "Si–O": [[1.631, 1.669], [1.633, 1.66], [1.641, 1.624]], "C–C": [[1.534, 1.55], [1.515, 1.507], [1.513, 1.506], [1.513, 1.508]]}, "largest_move_in_the_slab_but_for_H_ang": {"N": 0.14}, "shortest_distance_to_its_periodic_images_ang": 3.12}, "parts_of_the_energy_eV": {"straining_the_slab": 0.2, "straining_the_adsorbate": 0.51, "between_its_periodic_images_without_the_slab": -0.01, "joining_the_two_in_those_shapes": -3.77}, "rVV10's_term_within_the_whole_eV": -1.22, "bader_charges_e": {"net_on_the_adsorbate's_atoms": -0.12, "at_its_closest_bonds_before_and_after": {"adsorbate N (which had bonds to 1 C and 2 H)": [-1.04, -1.11], "surface Mo (which had 3 N among its neighbours)": [0.94, 1.04], "adsorbate O (which had bonds to 1 C and 1 Si)": [-1.41, -1.4], "surface Mo (which had 2 N among its neighbours)": [0.62, 0.75]}}, "dipole_of_the_free_adsorbate_debye": 0.58, "work_function_clean_and_covered_eV": [3.79, 2.35], "d_band_centre_of_the_clean_site_from_the_fermi_level_eV": {"Mo": -0.35}, "other_relaxed_structures": [{"binding": "Its N is bonded to 1 Mo of the surface; 2 of its O are each bonded to 1 Mo of the surface.", "closest_bonds": ["adsorbate N (which had bonds to 1 C and 2 H) to surface Mo (which had 2 N among its neighbours), 2.28 Å", "adsorbate O (which had bonds to 1 C and 1 Si) to surface Mo (which had 3 N among its neighbours), 2.38 Å"], "energy_from_the_same_zero_eV": -3.0}, {"binding": "Its N is bonded to 1 Mo of the surface.", "closest_bonds": ["adsorbate N (which had bonds to 1 C and 2 H) to surface Mo (which had 3 N among its neighbours), 2.27 Å"], "energy_from_the_same_zero_eV": -2.45}], "structure": {"about": "In Å, from the slab's nearest atom, with z along the outward normal.", "cell_ang": [[12.014, 0.0, 0.0], [0.0, 12.014, 0.0], [0.0, 0.0, 30.0]], "adsorbate": ["N 4.46 -1.55 2.05", "C 4.67 -2.85 2.72", "C 4.20 -2.92 4.17", "C 2.67 -2.86 4.43", "Si 1.40 -3.08 3.08", "O 1.38 -1.71 2.14", "C 0.86 -0.53 2.86", "C 1.92 0.52 3.06", "O 1.61 -4.42 2.12", "C 1.56 -5.70 2.84", "C 2.94 -6.21 3.16", "O 0.00 -3.25 3.90", "C -1.26 -3.67 3.34", "C -2.22 -2.51 3.28", "H 3.51 -1.23 2.22", "H 5.09 -0.85 2.42", "H 4.14 -3.61 2.13", "H 5.73 -3.08 2.64", "H 4.59 -3.86 4.57", "H 4.70 -2.13 4.74", "H 2.40 -1.89 4.87", "H 2.41 -3.58 5.21", "H 0.04 -0.15 2.24", "H 0.44 -0.86 3.81", "H 2.41 0.77 2.10", "H 2.69 0.21 3.76", "H 1.45 1.43 3.44", "H 1.02 -6.38 2.17", "H 0.95 -5.57 3.74", "H 3.44 -5.59 3.91", "H 3.55 -6.23 2.25", "H 2.88 -7.23 3.54", "H -1.10 -4.08 2.33", "H -1.64 -4.47 3.97", "H -2.37 -2.08 4.28", "H -3.18 -2.85 2.88", "H -1.86 -1.72 2.62"], "nearest_atoms_of_the_slab": ["N 0.00 0.00 0.00", "Mo 4.58 -1.48 -0.21", "Mo 1.48 -4.55 -0.22", "N -0.02 -6.04 0.03", "Mo 1.49 -1.53 -0.31", "N 3.04 -3.02 -0.09", "Mo 1.52 1.52 -0.26", "Mo 4.52 -4.52 -0.38", "N 6.06 0.03 0.04", "Mo -1.51 -4.52 -0.36", "Mo 1.50 -7.54 -0.36", "N -3.00 -3.02 0.04", "Mo -1.53 -1.51 -0.27", "Mo 4.52 -7.51 -0.26", "N 3.02 3.01 0.05", "N 6.02 -6.02 0.05", "Mo 4.53 1.52 -0.36", "Mo -1.49 1.49 -0.35", "Mo -1.51 -7.54 -0.25", "Mo 7.51 -4.51 -0.26", "Mo -4.48 -1.50 -0.36"]}}, "as_the_other_functionals_relaxed_it": {"rev-vdW-DF2": {"lattice_longer_by_percent": 0.3, "bond_from_its_N_to_Mo_ang": 2.27}, "vdW-DF2": {"lattice_longer_by_percent": 2.9, "binding": "Its N is bonded to 1 Mo of the surface; 1 of its O is bonded to 1 Mo of the surface.", "bond_from_its_N_to_Mo_ang": 2.35}}, "orbital_levels_from_the_vacuum_eV": {"about": "An empty level within 1.2 eV of the vacuum is left out.", "r²SCAN+rVV10": {"free_adsorbate": {"highest_filled": -5.63}}}, "runs_below": "They are those on the slab with its adsorbate, and any that ran out of memory. The references' had like inputs, and are left out with their warnings. The first steps were stopped after six on purpose, which the DFT code can call a failure.", "run_times": ["relaxations with a learned potential, and not DFT (133 atoms): 59 s on one shared H100.", "search for poses with the learned potential PET-MAD-S 1.6.0 and D3 (133 atoms): 2,189 s on 16 vCPUs (AMD EPYC).", "r²SCAN+rVV10 first steps from several poses in the DFT code, 3 runs (133 atoms): 1,460 to 2,103 s each on 8 vCPUs (AMD EPYC, Intel Xeon).", "r²SCAN+rVV10 relaxation, 3 runs (133 atoms): 1,288 to 2,744 s each on 8 vCPUs (AMD EPYC, Intel Xeon).", "r²SCAN+rVV10 single point, 3 runs (133 atoms): 347 to 1,790 s each on 16 vCPUs (AMD EPYC, Intel Xeon).", "rev-vdW-DF2 relaxation (133 atoms): 480 s on 8 vCPUs (AMD EPYC).", "rev-vdW-DF2 single point (133 atoms): 141 s on 16 vCPUs (Intel Xeon).", "run in the DFT code that needed more memory: 262 s on 8 vCPUs (Intel Xeon).", "vdW-DF2 relaxation (133 atoms): 825 s on 16 vCPUs (Intel Xeon).", "vdW-DF2 single point (133 atoms): 134 s on 16 vCPUs (AMD EPYC)."]}